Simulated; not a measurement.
{"material": "amorphous SiO₂/largely crystalline HfO₂ with an oxide layer of 50% Dy and 50% Sn", "family": "dipole layers between amorphous silica and largely crystalline hafnia", "design": {"dopant": "Sn", "codopant": "Dy", "share": 50}, "added_cations_1e14_per_cm2": {"Dy": 3.63, "Sn": 3.63}, "method": "Learned potentials made this structure. NEP89 quenched the two films, and PET-MAD relaxed them, and then, with every mass set to 25 u, melted the middle of the stack at 5000 K, held it at 3200 K for 4.5 ps, cooled it to 1400 K in 9 ps and then to 100 K, and relaxed it. r²SCAN in our DFT code at 500 eV (PAW, Γ point, dipole correction) then relaxed it for up to 12 steps, towards 0.12 eV/Å. Atoms tagged 0 stayed where the potentials put them, and those tagged 2 moved as one body. The undoped stacks' and crystalline oxides' values were calculated beforehand in our DFT code, with the same PAW files. A threshold shift is the vacuum step of a blank, which is the same stack with a layer of HfO₂, less this stack's. The learned potential is poor for open 4f shells, so it melted Y in place of Dy, and only the DFT relaxation tells the two apart. There Dy is trivalent, with its 4f electrons held in the core, so their levels are left out of the gap.", "check_against_measurements": "This method missed its check: for six elements, differences between mean shifts were 0.32 V off, where 0.25 was allowed and predicting no change gives 0.44. That supports a large change's direction, and not its size. The other quantities are unchecked. Measured with Dy alone, in other stacks: about −0.25 V from a 1 nm cap, of which an unknown share reached the interface (Van Elshocht et al., Journal of Vacuum Science and Technology B 27, 209, 2009). No measured shift was compared for Sn.", "limits": "There is no silicon channel, gate metal or fixed charge, and the layer was put at the interface by hand. The potentials have no explicit long-range electrostatics. PET-MAD's energies favour large dipoles more than r²SCAN's do, so it probably exaggerates differences between layers. The slab's free faces can set its gap. The melt's height is fixed by an assumed volume for each oxide, which the added thickness mostly repeats.", "note": "This is one small glass. Its step scatters from glass to glass by 0.6 to 1.2 V, depending on the layer, so only the mean of many is a prediction. A state's shares are as our DFT code divides it among the atoms, and another division would give other shares.", "caution": "Some of these results are doubtful; see the notes after them.", "zero_of_the_shifts": "The blank only adds HfO₂ to HfO₂, which should shift nothing, yet its vacuum step lies 0.26 ± 0.05 V from that of the stack with no layer, for an unknown cause. So the zero of these shifts is unsure by about that much, and those from the blank were mostly more negative than the measured ones. This layer's mean shift is negative from the blank and positive from the stack with no layer, so the calculation doesn't show which way it moves a threshold.", "threshold_shift_of_all_cells_V": {"mean": -0.231, "standard_error": 0.069, "cells": 121, "mean_from_the_stack_with_no_layer": 0.03}, "r2SCAN": {"vacuum_step_hafnia_less_silica_eV": -1.45, "slab_gap_eV": 3.814, "highest_filled_state_shares": {"Si": 0.0, "O": 0.96, "Hf": 0.03, "Sn": 0.0, "Dy": 0.0}, "lowest_empty_state_shares": {"Si": 0.03, "O": 0.57, "Hf": 0.16, "Sn": 0.21, "Dy": 0.03}, "threshold_shift_V": 0.032, "largest_force_left_eV_per_angstrom": 0.119, "dopants": {"Dy": {"effective_coordination_number": 5.47, "oxygen_bond_angstrom": 2.252, "share_of_its_oxygens_on_Si": 0.3, "share_of_its_oxygens_on_Hf": 0.75}, "Sn": {"effective_coordination_number": 5.12, "oxygen_bond_angstrom": 2.021, "share_of_its_oxygens_on_Si": 0.33, "share_of_its_oxygens_on_Hf": 0.62}}, "Si_O_Si_bridges": 41, "oxygens_on_one_Si": 15, "O_O_bonds": 0}, "structure_from_the_learned_potentials": {"cell_angstrom": [10.5, 10.5, 29.0], "elements": "Si O O Si Si Si Si O O Si Si O Si O O O O O O Si O O Si O O O O Si O Si O Si O O O O O O Si O O O Si O Si O Si Si O Si O Si Si O O Si O O O O O O O Si O Si O O O O O O O O O Hf Hf Hf O O O Hf O Hf O Hf O Hf Hf Hf O O O Hf O O Hf Hf O O Hf Hf O O O Hf O O Hf O O Hf O O O O O Hf Hf O O Hf O O Hf O O Hf Hf O O O O O O O O O O O Hf O O O O O O O O Sn Sn O O Dy O O O Dy Sn Sn O O Dy O O Dy", "tags": "0001100000110101011101100110010111110111010011111000110111100100101010101212122222122221221121121121212111221112112121221122122221112112112111221111111111111111111111", "positions_angstrom": [[0.76, 0.581, 5.734], [4.452, 4.374, 7.9], [8.65, 3.185, 6.623], [2.462, 3.47, 11.485], [10.146, 4.637, 10.333], [4.683, 7.5, 6.433], [5.706, 1.906, 5.826], [0.191, 9.733, 6.44], [2.17, 0.05, 5.081], [8.631, 1.666, 6.034], [6.261, 7.114, 10.415], [4.713, 6.862, 10.043], [9.533, 9.768, 7.583], [9.649, 10.213, 14.046], [4.379, 6.017, 5.82], [0.628, 4.487, 14.098], [1.183, 1.844, 6.659], [1.785, 10.391, 10.224], [8.805, 4.252, 11.156], [9.994, 1.02, 13.135], [5.341, 3.475, 5.562], [5.674, 10.12, 9.153], [7.799, 5.018, 12.163], [3.704, 10.429, 7.336], [3.813, 7.754, 7.789], [4.752, 6.872, 17.172], [1.269, 6.734, 12.852], [9.352, 4.511, 7.226], [2.787, 3.875, 5.923], [1.559, 5.868, 14.461], [4.206, 8.718, 5.443], [9.606, 1.458, 17.202], [10.052, 9.872, 9.126], [0.948, 3.823, 10.954], [0.947, 1.521, 13.604], [6.578, 0.778, 11.372], [7.197, 1.58, 5.283], [6.391, 8.59, 11.097], [3.208, 4.368, 8.922], [8.78, 5.895, 13.082], [8.646, 0.603, 7.276], [3.568, 4.068, 10.454], [1.56, 3.396, 6.87], [2.054, 3.38, 8.416], [3.343, 7.134, 9.237], [0.49, 1.584, 16.409], [1.021, 7.228, 11.312], [3.091, 0.678, 10.691], [0.076, 6.203, 10.483], [7.62, 7.162, 7.582], [9.89, 1.242, 5.04], [4.726, 0.668, 8.366], [5.746, 10.037, 10.785], [2.647, 1.872, 11.637], [8.622, 8.436, 7.579], [0.248, 10.026, 10.57], [7.18, 6.912, 9.108], [3.831, 1.424, 9.451], [2.969, 3.948, 12.948], [9.582, 4.357, 8.823], [0.354, 4.46, 6.591], [0.23, 8.658, 11.488], [4.675, 0.869, 5.106], [4.265, 4.461, 6.275], [10.067, 0.624, 11.535], [3.661, 10.243, 5.711], [2.53, 5.816, 8.794], [8.454, 5.859, 6.998], [2.314, 7.689, 10.385], [5.608, 1.663, 7.443], [6.717, 6.014, 11.474], [6.298, 7.531, 6.695], [9.724, 0.032, 18.138], [6.464, 1.623, 23.957], [9.959, 8.83, 20.323], [5.025, 1.622, 22.432], [6.848, 1.855, 12.984], [10.281, 5.117, 22.427], [6.138, 10.37, 22.145], [8.908, 5.116, 23.896], [3.612, 6.877, 21.952], [10.276, 1.621, 22.428], [6.868, 6.706, 18.905], [5.023, 8.623, 22.437], [3.61, 10.375, 21.949], [7.611, 10.37, 23.529], [8.87, 3.361, 21.944], [2.498, 6.495, 20.07], [7.614, 6.869, 23.53], [7.614, 3.366, 23.527], [2.796, 4.889, 15.272], [0.976, 5.346, 20.119], [3.652, 8.627, 23.909], [8.501, 3.186, 19.809], [6.748, 3.766, 18.881], [8.864, 6.871, 21.945], [3.49, 10.074, 19.857], [7.908, 9.869, 15.444], [1.212, 8.622, 23.956], [9.856, 1.63, 20.393], [2.361, 6.871, 23.534], [5.572, 2.176, 18.674], [6.147, 3.37, 22.136], [1.89, 0.4, 18.814], [5.17, 2.323, 14.04], [2.156, 1.925, 17.521], [0.897, 3.369, 22.136], [6.469, 5.118, 23.957], [3.456, 4.862, 17.574], [1.636, 3.855, 17.429], [2.066, 8.509, 19.885], [2.363, 3.369, 23.531], [3.023, 1.887, 15.671], [4.198, 10.172, 11.341], [0.89, 6.871, 22.143], [7.342, 1.441, 19.598], [0.888, 10.372, 22.143], [5.84, 8.369, 18.425], [2.359, 10.372, 23.533], [8.904, 8.621, 23.9], [5.027, 4.125, 16.521], [4.787, 0.741, 15.317], [3.654, 1.622, 23.906], [3.619, 3.368, 21.948], [8.596, 7.183, 19.796], [6.139, 6.872, 22.146], [1.217, 5.119, 23.957], [10.275, 8.622, 22.429], [5.03, 5.119, 22.433], [7.482, 8.979, 19.595], [3.992, 5.37, 19.467], [4.024, 9.329, 18.008], [8.86, 10.372, 21.943], [3.695, 2.893, 18.393], [4.713, 1.202, 20.193], [6.464, 8.62, 23.96], [2.166, 6.579, 17.922], [6.691, 5.774, 15.036], [1.211, 1.625, 23.958], [8.764, 5.152, 16.693], [0.67, 9.006, 18.49], [0.287, 6.496, 15.369], [3.657, 5.12, 23.902], [8.904, 1.616, 23.902], [6.793, 3.917, 12.831], [6.542, 0.173, 14.241], [6.773, 9.053, 16.812], [8.764, 2.035, 13.328], [8.886, 8.131, 15.14], [3.263, 8.111, 16.47], [1.852, 3.03, 14.472], [1.371, 8.995, 16.614], [8.976, 5.157, 19.711], [6.66, 5.325, 17.259], [9.886, 7.416, 18.268], [8.356, 1.112, 16.281], [5.518, 1.103, 17.06], [5.021, 4.524, 14.349], [8.709, 6.146, 15.002], [8.682, 0.011, 19.937], [2.536, 7.259, 14.782], [9.469, 2.82, 18.085], [0.554, 8.564, 14.558], [4.87, 8.644, 20.316], [3.856, 9.563, 15.218], [0.075, 5.282, 17.962]]}, "structure_after_r2SCAN": {"cell_angstrom": [10.5, 10.5, 29.0], "elements": "Si O O Si Si Si Si O O Si Si O Si O O O O O O Si O O Si O O O O Si O Si O Si O O O O O O Si O O O Si O Si O Si Si O Si O Si Si O O Si O O O O O O O Si O Si O O O O O O O O O Hf Hf Hf O O O Hf O Hf O Hf O Hf Hf Hf O O O Hf O O Hf Hf O O Hf Hf O O O Hf O O Hf O O Hf O O O O O Hf Hf O O Hf O O Hf O O Hf Hf O O O O O O O O O O O Hf O O O O O O O O Sn Sn O O Dy O O O Dy Sn Sn O O Dy O O Dy", "tags": "0001100000110101011101100110010111110111010011111000110111100100101010101212122222122221221121121121212111221112112121221122122221112112112111221111111111111111111111", "positions_angstrom": [[0.76, 0.581, 5.734], [4.452, 4.374, 7.9], [8.65, 3.185, 6.623], [2.378, 3.479, 11.498], [10.096, 4.693, 10.337], [4.683, 7.5, 6.433], [5.706, 1.906, 5.826], [0.191, 9.733, 6.44], [2.17, 0.05, 5.081], [8.631, 1.666, 6.034], [6.235, 7.228, 10.405], [4.676, 6.982, 10.077], [9.533, 9.768, 7.583], [9.373, 10.593, 14.071], [4.379, 6.017, 5.82], [0.425, 4.819, 14.228], [1.183, 1.844, 6.659], [1.703, 10.483, 10.244], [8.735, 4.405, 11.165], [9.781, 1.272, 13.026], [5.341, 3.475, 5.562], [5.677, 10.141, 9.16], [7.717, 5.152, 12.177], [3.704, 10.429, 7.336], [3.813, 7.754, 7.789], [4.517, 7.426, 17.044], [1.365, 6.701, 12.727], [9.352, 4.511, 7.226], [2.787, 3.875, 5.923], [1.381, 6.253, 14.399], [4.206, 8.718, 5.443], [9.244, 2.035, 17.091], [10.028, 9.872, 9.127], [0.868, 3.82, 10.945], [0.717, 1.836, 13.47], [6.39, 0.912, 11.4], [7.197, 1.58, 5.283], [6.407, 8.69, 11.112], [3.207, 4.367, 8.934], [8.673, 6.044, 13.109], [8.646, 0.603, 7.276], [3.514, 4.069, 10.483], [1.56, 3.396, 6.87], [2.054, 3.38, 8.416], [3.319, 7.174, 9.234], [0.167, 2.119, 16.337], [1.002, 7.289, 11.269], [3.052, 0.703, 10.684], [0.054, 6.255, 10.448], [7.62, 7.162, 7.582], [9.89, 1.242, 5.04], [4.726, 0.668, 8.366], [5.688, 10.1, 10.796], [2.668, 1.896, 11.666], [8.622, 8.436, 7.579], [0.182, 10.074, 10.582], [7.151, 6.96, 9.106], [3.811, 1.428, 9.44], [2.774, 4.021, 12.968], [9.582, 4.357, 8.823], [0.354, 4.46, 6.591], [0.196, 8.709, 11.514], [4.675, 0.869, 5.106], [4.265, 4.461, 6.275], [9.938, 0.666, 11.506], [3.661, 10.243, 5.711], [2.547, 5.823, 8.824], [8.454, 5.859, 6.998], [2.245, 7.779, 10.3], [5.608, 1.663, 7.443], [6.656, 6.141, 11.472], [6.298, 7.531, 6.695], [9.256, 0.605, 18.046], [5.876, 2.158, 23.93], [9.486, 9.421, 20.284], [4.438, 2.157, 22.404], [6.609, 2.065, 12.97], [9.693, 5.652, 22.4], [5.55, 10.906, 22.118], [8.32, 5.651, 23.868], [3.024, 7.412, 21.925], [9.688, 2.156, 22.402], [6.582, 7.243, 18.842], [4.435, 9.158, 22.41], [3.022, 10.91, 21.922], [7.023, 10.905, 23.502], [8.282, 3.897, 21.917], [2.341, 7.136, 19.888], [7.026, 7.405, 23.503], [7.026, 3.902, 23.5], [2.69, 5.424, 15.144], [0.938, 5.906, 19.87], [3.064, 9.162, 23.882], [8.172, 3.772, 19.75], [6.467, 4.377, 18.855], [8.276, 7.407, 21.918], [3.062, 10.644, 19.804], [7.676, 10.299, 15.496], [0.624, 9.157, 23.93], [9.406, 2.149, 20.353], [1.773, 7.407, 23.507], [5.18, 2.825, 18.723], [5.559, 3.905, 22.109], [1.481, 0.995, 18.789], [4.984, 2.63, 14.102], [1.808, 2.505, 17.5], [0.309, 3.904, 22.109], [5.881, 5.653, 23.93], [3.172, 5.387, 17.425], [1.334, 4.43, 17.21], [1.627, 9.094, 19.802], [1.775, 3.904, 23.504], [2.765, 2.31, 15.715], [4.119, 10.134, 11.294], [0.302, 7.406, 22.116], [6.905, 2.057, 19.652], [0.3, 10.908, 22.116], [5.455, 8.878, 18.411], [1.771, 10.908, 23.506], [8.316, 9.157, 23.873], [4.775, 4.552, 16.503], [4.574, 1.144, 15.426], [3.066, 2.157, 23.879], [3.031, 3.903, 21.921], [8.254, 7.716, 19.753], [5.551, 7.408, 22.119], [0.629, 5.654, 23.93], [9.687, 9.157, 22.402], [4.442, 5.654, 22.406], [7.03, 9.514, 19.608], [3.826, 5.994, 19.299], [3.643, 9.851, 17.97], [8.272, 10.907, 21.916], [3.294, 3.505, 18.395], [4.244, 1.776, 20.177], [5.876, 9.156, 23.933], [1.956, 7.157, 17.718], [6.459, 6.119, 14.94], [0.624, 2.16, 23.931], [8.469, 5.725, 16.758], [0.244, 9.644, 18.462], [0.023, 6.887, 15.25], [3.07, 5.656, 23.875], [8.316, 2.152, 23.875], [6.644, 4.111, 12.837], [6.284, 0.472, 14.292], [6.42, 9.677, 16.859], [8.54, 2.279, 13.082], [8.564, 8.512, 15.182], [2.921, 8.603, 16.421], [1.548, 3.305, 14.456], [0.988, 9.529, 16.614], [8.842, 5.713, 19.896], [6.338, 5.88, 17.182], [9.579, 7.968, 18.259], [8.032, 1.699, 16.112], [5.171, 1.663, 17.201], [4.802, 4.819, 14.292], [8.457, 6.523, 14.966], [8.193, 0.575, 19.888], [2.175, 7.793, 14.728], [9.143, 3.36, 18.026], [0.251, 8.983, 14.629], [4.352, 9.113, 20.278], [3.544, 10.046, 15.198], [-0.146, 5.878, 17.899]]}, "notes_on_the_results": {"known_limit": "Where our DFT code holds a lanthanide's 4f shell in the core, it uses pslibrary's PAW files with an added f projector. That projector was set by agreement with VASP, so a repeat in VASP isn't wholly independent. "}, "run_times": ["melt and quench of 2 cells with the learned potential PET-MAD, 64 runs (166 atoms): 2,540 to 7,335 s each on 4 vCPUs (AMD EPYC, Intel Xeon).", "r²SCAN relaxation in our DFT code, 127 runs (166 atoms): 110 to 2,167 s each on 16 vCPUs (AMD EPYC, Intel Xeon).", "HSE06 single point in our DFT code, 3 runs (166 atoms): 571 to 743 s each on 16 vCPUs (AMD EPYC)."]}